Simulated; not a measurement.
{"formula": "Cr3CoIr4", "space_group": "I4/mmm", "property": "Bader charges", "method": {"name": "r²SCAN, with Bader's analysis of the density", "program": "our DFT code", "known_error": "In our tests on over 100 crystals, our DFT code's and VASP's mean charges of an element differed by 0.01 e in the median, and by about 0.3 e at most, in perchlorates, where our DFT code's match a calculation with all the electrons."}, "notes": ["Sites are numbered by element in the order of the structure's list, and are given only where an element's atoms differ by 0.05 e or more.", "A Bader charge is not an oxidation state: in a salt it's usually smaller, and in an alloy it also counts how the atoms share the space.", "Our own script averages the atoms' charges, and gives any maximum of the density on a bond between two like atoms of a non-metal or metalloid to those atoms.", "Electrons between the atoms, as in an electride, count as an atom's unless the density has a maximum there.", "The values leave out spin–orbit coupling.", "The remaining notes are on the crystal's structure and ground state.", "r²SCAN puts the magnetic metals Cr, Fe and Co too low in energy beside many of their compounds, so one that has been made can seem unstable, most of all where that element is among its competing phases.", "r²SCAN can give a metal moments that are too large, or that the real one lacks, and can choose the wrong order.", "r²SCAN's large moments on Cr made several metals' volumes over 5% too large in our tests."], "values": {"mean_charges_e": {"Cr": 0.98, "Co": 0.33, "Ir": -0.82}, "charges_of_unlike_sites_e": {"Cr1": 1.04, "Cr2": 0.95}, "mean_basin_volumes_Å3": {"Cr": 9.3, "Co": 10.0, "Ir": 17.1}}, "structure": {"cell": {"a": 3.804, "c": 14.694}, "sites": [["Cr", "2a", 0, 0, 0], ["Cr", "4e", 0, 0, 0.2504], ["Co", "2b", 0, 0, 0.5], ["Ir", "8g", 0, 0.5, 0.1219]], "relaxed_in": "r²SCAN", "starting_structure": "a calculated one from the Alexandria database"}, "ground_state": {"method": "r²SCAN", "program": "our DFT code", "energy_above_hull_meV_per_atom": 16, "magnetic_order": "antiferromagnetic"}, "run_times": {"this_property": ["Our DFT code, r²SCAN single point with Bader charges (16 atoms, 400 k-points, spin-polarised): 49 s on 16 vCPUs (AMD EPYC)."]}}